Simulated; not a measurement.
{"formula": "Ag2HgI4", "space_group": "I-4", "property": "Bader charges", "method": {"name": "r²SCAN+rVV10, with Bader's analysis of the density", "program": "our DFT code", "known_error": "In our tests on over 100 crystals, our DFT code's and VASP's mean charges of an element differed by 0.01 e in the median, and by about 0.3 e at most, in perchlorates, where our DFT code's match a calculation with all the electrons."}, "notes": ["A Bader charge is not an oxidation state: in a salt it's usually smaller, and in an alloy it also counts how the atoms share the space.", "Our own script averages the atoms' charges, and gives any maximum of the density on a bond between two like atoms of a non-metal or metalloid to those atoms.", "The values leave out spin–orbit coupling.", "The remaining notes are on the crystal's structure and ground state.", "r²SCAN+rVV10 puts Cu's and Ag's filled d levels too high, so such a compound's gap is typically 1 to 2 eV too narrow, and can close.", "With spin–orbit coupling a gap in r²SCAN+rVV10 is usually too narrow, so it needn't be nearer the real one than the gap without."], "structure": {"cell": {"a": 6.344, "c": 12.636}, "sites": [["Ag", "2a", 0, 0, 0], ["Ag", "2c", 0, 0.5, 0.25], ["Hg", "2b", 0, 0, 0.5], ["I", "8g", 0.23, 0.2703, 0.635]], "relaxed_in": "r²SCAN+rVV10", "starting_structure": "a measured one from the Crystallography Open Database"}, "values": {"mean_charges_e": {"Ag": 0.33, "Hg": 0.44, "I": -0.27}, "mean_basin_volumes_Å3": {"Ag": 25.3, "Hg": 28.0, "I": 43.9}}, "ground_state": {"method": "r²SCAN+rVV10", "program": "our DFT code", "energy_above_hull_meV_per_atom": 5, "magnetic_order": "none"}, "run_times": {"this_property": ["Our DFT code, r²SCAN+rVV10 single point with Bader charges (7 atoms, 144 k-points): 31 s on 4 vCPUs (AMD EPYC)."]}}